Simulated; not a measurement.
{"series": "infrared bands: dissociative adsorption, as the site changes (reaction: SiH₃Cl(g) → SiH₃* + Cl*; crystal: Si; face: (001)-2×1; cover of the other sites: H; site's atoms: Ge and Ge)", "what_changes": "the site", "about": "These values are gathered from the members' own records, and the series may have further members that aren't given here. A pair of members is compared in the methods that have both. The methods disagree on it if two put it in opposite orders, each by more than any stated margin, and it's otherwise too close to tell if one is within that margin. Signs are counted likewise. A percentage is null where the mean size is within the margin. Agreement between methods doesn't show that they're right.", "quantities": [{"quantity": "the harmonic wavenumber of the mean M–H stretch of MH₃, after the step, in cm⁻¹", "methods_and_checks": ["Plane-wave PAW DFT on slabs in VASP 6.6.1, with each method's force constants at its own minimum, for the atoms around the named group alone. In the quantity's name, M stands for an added group's central atom, A for one of the face's own atoms other than C, N, O or a chalcogen, and Hal for a halogen. A mean is over r²SCAN+rVV10's modes of that motion, by our code's assignment, whatever their phase or intensity, so neither it nor a highest mode need be where a member's band peaks. The other methods' modes are matched to those. Anharmonicity, which these values lack, lowers a stretch of H by about 4%, or more if it's hydrogen-bonded. Against 31 measured bands of groups on semiconductors, r²SCAN+rVV10's wavenumbers (with anharmonicity for stretches of H, and otherwise harmonic) are a median 0.6% off, or 12 cm⁻¹, with 12 too high. 30 are within 6%, and the worst is 7% off. Of 23 differences of 20 cm⁻¹ or more between like bands, 23 have the right sign, and their median error is 30%. That passed our marks, which were a median of 2.5%, nine in ten within 6%, four signs in five, and differences to 50%."], "members": [{"member": "at neighbouring atoms of two dimers in one row (bare Ge and bare Ge)", "note": "Here it's the mean Si–H stretch of SiH₃ on Ge.", "r²SCAN+rVV10": 2222.0, "rev-vdW-DF2": 2152.0, "PBEsol": 2153.0}, {"member": "at the two atoms of one dimer (bare Ge and bare Ge)", "note": "Here it's the mean Si–H stretch of SiH₃ on Ge.", "r²SCAN+rVV10": 2220.0, "rev-vdW-DF2": 2150.0, "PBEsol": 2151.0}], "agreement": {"margin": 10.0, "all methods": {"on_each_member's_sign": {"agree": 2, "disagree": 0}, "on_each_pair's_order": {"agree": 0, "disagree": 0, "too_close_to_tell": 1}}, "rev-vdW-DF2 against r²SCAN+rVV10": {"on_each_member's_sign": {"agree": 2, "disagree": 0}, "on_each_pair's_order": {"agree": 0, "disagree": 0, "too_close_to_tell": 1}, "mean_difference": -70.0, "mean_absolute_difference_as_percent_of_the_mean_size": 3.2, "mean_absolute_difference_in_changes_between_members_as_percent_of_their_mean_size": null}, "PBEsol against r²SCAN+rVV10": {"on_each_member's_sign": {"agree": 2, "disagree": 0}, "on_each_pair's_order": {"agree": 0, "disagree": 0, "too_close_to_tell": 1}, "mean_difference": -69.0, "mean_absolute_difference_as_percent_of_the_mean_size": 3.1, "mean_absolute_difference_in_changes_between_members_as_percent_of_their_mean_size": null}}}, {"quantity": "the harmonic wavenumber of the mean umbrella of MH₃, after the step, in cm⁻¹", "methods_and_checks": ["Plane-wave PAW DFT on slabs in VASP 6.6.1, with each method's force constants at its own minimum, for the atoms around the named group alone. In the quantity's name, M stands for an added group's central atom, A for one of the face's own atoms other than C, N, O or a chalcogen, and Hal for a halogen. A mean is over r²SCAN+rVV10's modes of that motion, by our code's assignment, whatever their phase or intensity, so neither it nor a highest mode need be where a member's band peaks. The other methods' modes are matched to those. Anharmonicity, which these values lack, lowers a stretch of H by about 4%, or more if it's hydrogen-bonded. Against 31 measured bands of groups on semiconductors, r²SCAN+rVV10's wavenumbers (with anharmonicity for stretches of H, and otherwise harmonic) are a median 0.6% off, or 12 cm⁻¹, with 12 too high. 30 are within 6%, and the worst is 7% off. Of 23 differences of 20 cm⁻¹ or more between like bands, 23 have the right sign, and their median error is 30%. That passed our marks, which were a median of 2.5%, nine in ten within 6%, four signs in five, and differences to 50%."], "members": [{"member": "at neighbouring atoms of two dimers in one row (bare Ge and bare Ge)", "note": "Here it's the mean umbrella of SiH₃ on Ge.", "r²SCAN+rVV10": 853.0, "rev-vdW-DF2": 822.0, "PBEsol": 798.0}, {"member": "at the two atoms of one dimer (bare Ge and bare Ge)", "note": "Here it's the mean umbrella of SiH₃ on Ge.", "r²SCAN+rVV10": 849.0, "rev-vdW-DF2": 820.0, "PBEsol": 796.0}], "agreement": {"margin": 10.0, "all methods": {"on_each_member's_sign": {"agree": 2, "disagree": 0}, "on_each_pair's_order": {"agree": 0, "disagree": 0, "too_close_to_tell": 1}}, "rev-vdW-DF2 against r²SCAN+rVV10": {"on_each_member's_sign": {"agree": 2, "disagree": 0}, "on_each_pair's_order": {"agree": 0, "disagree": 0, "too_close_to_tell": 1}, "mean_difference": -30.0, "mean_absolute_difference_as_percent_of_the_mean_size": 3.5, "mean_absolute_difference_in_changes_between_members_as_percent_of_their_mean_size": null}, "PBEsol against r²SCAN+rVV10": {"on_each_member's_sign": {"agree": 2, "disagree": 0}, "on_each_pair's_order": {"agree": 0, "disagree": 0, "too_close_to_tell": 1}, "mean_difference": -54.0, "mean_absolute_difference_as_percent_of_the_mean_size": 6.3, "mean_absolute_difference_in_changes_between_members_as_percent_of_their_mean_size": null}}}, {"quantity": "the harmonic wavenumber of the highest heavy-atom stretch of Hal on A, after the step, in cm⁻¹", "methods_and_checks": ["Plane-wave PAW DFT on slabs in VASP 6.6.1, with each method's force constants at its own minimum, for the atoms around the named group alone. In the quantity's name, M stands for an added group's central atom, A for one of the face's own atoms other than C, N, O or a chalcogen, and Hal for a halogen. A mean is over r²SCAN+rVV10's modes of that motion, by our code's assignment, whatever their phase or intensity, so neither it nor a highest mode need be where a member's band peaks. The other methods' modes are matched to those. Anharmonicity, which these values lack, lowers a stretch of H by about 4%, or more if it's hydrogen-bonded. Against 31 measured bands of groups on semiconductors, r²SCAN+rVV10's wavenumbers (with anharmonicity for stretches of H, and otherwise harmonic) are a median 0.6% off, or 12 cm⁻¹, with 12 too high. 30 are within 6%, and the worst is 7% off. Of 23 differences of 20 cm⁻¹ or more between like bands, 23 have the right sign, and their median error is 30%. That passed our marks, which were a median of 2.5%, nine in ten within 6%, four signs in five, and differences to 50%."], "members": [{"member": "at neighbouring atoms of two dimers in one row (bare Ge and bare Ge)", "note": "Here it's the highest heavy-atom stretch of Cl on Ge.", "r²SCAN+rVV10": 373.0, "rev-vdW-DF2": 355.0, "PBEsol": 366.0}, {"member": "at the two atoms of one dimer (bare Ge and bare Ge)", "note": "Here it's the highest heavy-atom stretch of Cl on Ge.", "r²SCAN+rVV10": 373.0, "rev-vdW-DF2": 354.0, "PBEsol": 368.0}], "agreement": {"margin": 10.0, "all methods": {"on_each_member's_sign": {"agree": 2, "disagree": 0}, "on_each_pair's_order": {"agree": 0, "disagree": 0, "too_close_to_tell": 1}}, "rev-vdW-DF2 against r²SCAN+rVV10": {"on_each_member's_sign": {"agree": 2, "disagree": 0}, "on_each_pair's_order": {"agree": 0, "disagree": 0, "too_close_to_tell": 1}, "mean_difference": -18.5, "mean_absolute_difference_as_percent_of_the_mean_size": 5.0, "mean_absolute_difference_in_changes_between_members_as_percent_of_their_mean_size": null}, "PBEsol against r²SCAN+rVV10": {"on_each_member's_sign": {"agree": 2, "disagree": 0}, "on_each_pair's_order": {"agree": 0, "disagree": 0, "too_close_to_tell": 1}, "mean_difference": -6.0, "mean_absolute_difference_as_percent_of_the_mean_size": 1.6, "mean_absolute_difference_in_changes_between_members_as_percent_of_their_mean_size": null}}}, {"quantity": "the harmonic wavenumber of the highest heavy-atom stretch of MH₃, after the step, in cm⁻¹", "methods_and_checks": ["Plane-wave PAW DFT on slabs in VASP 6.6.1, with each method's force constants at its own minimum, for the atoms around the named group alone. In the quantity's name, M stands for an added group's central atom, A for one of the face's own atoms other than C, N, O or a chalcogen, and Hal for a halogen. A mean is over r²SCAN+rVV10's modes of that motion, by our code's assignment, whatever their phase or intensity, so neither it nor a highest mode need be where a member's band peaks. The other methods' modes are matched to those. Anharmonicity, which these values lack, lowers a stretch of H by about 4%, or more if it's hydrogen-bonded. Against 31 measured bands of groups on semiconductors, r²SCAN+rVV10's wavenumbers (with anharmonicity for stretches of H, and otherwise harmonic) are a median 0.6% off, or 12 cm⁻¹, with 12 too high. 30 are within 6%, and the worst is 7% off. Of 23 differences of 20 cm⁻¹ or more between like bands, 23 have the right sign, and their median error is 30%. That passed our marks, which were a median of 2.5%, nine in ten within 6%, four signs in five, and differences to 50%."], "members": [{"member": "at neighbouring atoms of two dimers in one row (bare Ge and bare Ge)", "note": "Here it's the highest heavy-atom stretch of SiH₃ on Ge.", "r²SCAN+rVV10": 351.0, "rev-vdW-DF2": 336.0, "PBEsol": 342.0}, {"member": "at the two atoms of one dimer (bare Ge and bare Ge)", "note": "Here it's the highest heavy-atom stretch of SiH₃ on Ge.", "r²SCAN+rVV10": 354.0, "rev-vdW-DF2": 339.0, "PBEsol": 345.0}], "agreement": {"margin": 10.0, "all methods": {"on_each_member's_sign": {"agree": 2, "disagree": 0}, "on_each_pair's_order": {"agree": 0, "disagree": 0, "too_close_to_tell": 1}}, "rev-vdW-DF2 against r²SCAN+rVV10": {"on_each_member's_sign": {"agree": 2, "disagree": 0}, "on_each_pair's_order": {"agree": 0, "disagree": 0, "too_close_to_tell": 1}, "mean_difference": -15.0, "mean_absolute_difference_as_percent_of_the_mean_size": 4.3, "mean_absolute_difference_in_changes_between_members_as_percent_of_their_mean_size": null}, "PBEsol against r²SCAN+rVV10": {"on_each_member's_sign": {"agree": 2, "disagree": 0}, "on_each_pair's_order": {"agree": 0, "disagree": 0, "too_close_to_tell": 1}, "mean_difference": -9.0, "mean_absolute_difference_as_percent_of_the_mean_size": 2.6, "mean_absolute_difference_in_changes_between_members_as_percent_of_their_mean_size": null}}}]}